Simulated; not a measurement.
{"material": "amorphous SiO₂/largely crystalline HfO₂ with an oxide layer of 75% Li and 25% Mo", "family": "dipole layers between amorphous silica and largely crystalline hafnia", "design": {"dopant": "Mo", "codopant": "Li", "share": 75}, "added_cations_1e14_per_cm2": {"Li": 5.44, "Mo": 1.81}, "method": "Learned potentials made this structure. NEP89 quenched the two films, and PET-MAD relaxed them, and then, with every mass set to 25 u, melted the middle of the stack at 5000 K, held it at 3200 K for 4.5 ps, cooled it to 1400 K in 9 ps and then to 100 K, and relaxed it. r²SCAN at 500 eV (PAW, Γ point, dipole correction) then relaxed it for up to 12 steps, towards 0.12 eV/Å. Atoms tagged 0 stayed where the potentials put them, and those tagged 2 moved as one body. The undoped stacks' and crystalline oxides' values were calculated beforehand in the DFT code, with the same PAW files. A threshold shift is the vacuum step of a blank, which is the same stack with a layer of HfO₂, less this stack's.", "check_against_measurements": "This method missed its check: for six elements, differences between mean shifts were 0.32 V off, where 0.25 was allowed and predicting no change gives 0.44. That supports a large change's direction, and not its size. The other quantities are unchecked. No measured shift was compared for Li. No measured shift was compared for Mo.", "limits": "There is no silicon channel, gate metal or fixed charge, and the layer was put at the interface by hand. The potentials have no explicit long-range electrostatics. PET-MAD's energies favour large dipoles more than r²SCAN's do, so it probably exaggerates differences between layers. The slab's free faces can set its gap. The melt's height is fixed by an assumed volume for each oxide, which the added thickness mostly repeats.", "note": "This is one small glass. Its step scatters from glass to glass by 0.6 to 1.2 V, depending on the layer, so only the mean of many is a prediction. A state's shares are as the DFT code divides it among the atoms, and another division would give other shares.", "zero_of_the_shifts": "The blank only adds HfO₂ to HfO₂, which should shift nothing, yet its vacuum step lies 0.26 ± 0.05 V from that of the stack with no layer, for an unknown cause. So the zero of these shifts is unsure by about that much, and those from the blank were mostly more negative than the measured ones.", "threshold_shift_of_all_cells_V": {"mean": -0.818, "standard_error": 0.082, "cells": 128, "mean_from_the_stack_with_no_layer": -0.553}, "r2SCAN": {"vacuum_step_hafnia_less_silica_eV": -1.424, "slab_gap_eV": 2.01, "highest_filled_state_shares": {"O": 0.93, "Si": 0.04, "Hf": 0.0, "Li": 0.03, "Mo": 0.0}, "lowest_empty_state_shares": {"O": 0.37, "Si": 0.01, "Hf": 0.03, "Li": 0.0, "Mo": 0.58}, "threshold_shift_V": 0.054, "largest_force_left_eV_per_angstrom": 0.079, "dopants": {"Li": {"effective_coordination_number": 3.11, "oxygen_bond_angstrom": 2.004, "share_of_its_oxygens_on_Si": 0.53, "share_of_its_oxygens_on_Hf": 0.53}, "Mo": {"effective_coordination_number": 4.22, "oxygen_bond_angstrom": 1.82, "share_of_its_oxygens_on_Si": 0.33, "share_of_its_oxygens_on_Hf": 0.44}}, "Si_O_Si_bridges": 44, "oxygens_on_one_Si": 9, "O_O_bonds": 0}, "structure_from_the_learned_potentials": {"cell_angstrom": [10.5, 10.5, 28.0], "elements": "O O Si O O O O Si Si O O Si O O O Si O O Si Si Si O O Si O O O Si O O Si Si O O O O O Si Si O O O Si Si O O Si O O Si O O O O O O O O O Si O Si Si O O O O Si Si O O Si Hf O O O Hf Hf O O O Hf O Hf O Hf Hf O O Hf Hf O O O O Hf O O O O Hf Hf O Hf Hf O O O O O O O O O Hf Hf Hf Hf O O O O O Hf O O Hf O O O O Hf O O O Hf Hf O O O Hf O O O O O O Li O Li Li O Li O Li Mo Mo Li O O O", "tags": "10001011101011000110110111110011001110110101000100010101111001010000100011221212111121222222212221121212211211221112122212211111111212221122122111111111111111111", "positions_angstrom": [[0.404, 3.677, 9.92], [0.514, 7.755, 7.896], [7.578, 5.099, 5.934], [5.448, 2.96, 7.288], [10.419, 8.078, 11.046], [6.96, 9.418, 5.717], [10.374, 7.12, 14.198], [9.817, 4.854, 10.345], [2.854, 0.416, 9.424], [1.35, 4.02, 5.35], [8.313, 9.638, 10.19], [0.034, 3.964, 6.334], [1.517, 1.164, 10.018], [3.492, 9.545, 13.015], [3.249, 5.728, 5.58], [6.077, 6.374, 8.188], [7.47, 6.648, 5.36], [9.609, 6.042, 9.271], [0.729, 2.348, 10.819], [3.808, 7.034, 6.344], [8.221, 2.613, 11.153], [10.36, 5.647, 11.646], [5.039, 7.69, 5.515], [9.026, 8.031, 14.272], [2.035, 6.082, 15.411], [9.711, 1.967, 11.367], [8.406, 4.109, 10.537], [6.294, 4.081, 13.081], [6.71, 7.757, 7.621], [0.316, 5.029, 7.526], [7.955, 0.412, 9.201], [3.719, 8.871, 11.514], [4.504, 6.445, 7.718], [2.979, 3.756, 7.421], [7.441, 1.619, 10.151], [3.807, 10.188, 10.549], [1.865, 6.419, 12.754], [4.164, 3.02, 8.245], [1.072, 6.013, 14.114], [1.662, 2.721, 12.088], [4.05, 3.232, 5.097], [1.633, 6.182, 9.77], [5.555, 2.891, 5.682], [8.862, 8.506, 11.269], [9.461, 0.794, 8.528], [3.743, 1.508, 8.654], [9.966, 0.881, 6.999], [5.09, 7.937, 11.579], [0.534, 10.145, 6.686], [2.902, 4.169, 5.83], [2.411, 9.718, 8.425], [5.903, 6.234, 9.764], [6.595, 4.036, 5.17], [5.706, 6.148, 16.112], [0.008, 2.388, 6.722], [7.744, 7.326, 11.176], [6.233, 5.52, 12.267], [4.84, 3.505, 13.262], [2.431, 8.054, 11.083], [0.559, 6.25, 8.537], [9.084, 4.483, 5.768], [6.231, 6.783, 11.255], [1.488, 8.949, 7.34], [4.262, 3.815, 9.638], [8.576, 0.774, 6.188], [6.12, 1.372, 5.507], [6.996, 5.216, 7.47], [7.029, 0.372, 6.443], [1.152, 6.949, 11.31], [2.605, 8.134, 6.454], [6.599, 0.377, 8.068], [6.583, 7.89, 5.997], [0.977, 2.599, 14.023], [3.172, 0.498, 17.236], [6.5, 5.602, 22.895], [1.581, 0.354, 21.089], [4.298, 3.767, 18.66], [2.692, 9.101, 21.37], [8.077, 2.155, 19.192], [9.358, 3.852, 20.89], [7.11, 4.426, 14.498], [2.167, 9.084, 17.229], [8.775, 8.852, 12.877], [9.202, 3.923, 18.753], [4.058, 2.104, 22.859], [1.744, 1.97, 17.666], [0.106, 0.35, 22.476], [4.111, 0.354, 20.895], [9.307, 2.103, 22.85], [2.695, 2.103, 21.379], [7.942, 5.601, 21.367], [9.305, 5.606, 22.846], [6.502, 9.097, 22.895], [5.031, 0.608, 14.754], [1.249, 2.102, 22.903], [5.357, 0.348, 22.48], [4.109, 3.851, 20.895], [0.104, 2.353, 18.815], [2.955, 2.109, 19.3], [6.828, 3.849, 21.088], [1.84, 5.757, 17.47], [5.356, 7.349, 22.473], [0.579, 0.015, 17.741], [5.356, 3.85, 22.48], [7.944, 2.101, 21.372], [5.432, 5.433, 18.774], [2.582, 3.841, 17.337], [1.579, 3.852, 21.089], [9.067, 9.106, 15.449], [2.956, 9.192, 19.175], [9.356, 7.35, 20.883], [6.828, 0.35, 21.085], [8.3, 5.639, 19.347], [3.276, 7.237, 17.342], [6.716, 2.11, 17.476], [0.104, 3.851, 22.478], [10.142, 0.308, 15.634], [2.692, 5.603, 21.373], [1.248, 5.604, 22.897], [9.36, 0.355, 20.888], [7.931, 6.8, 14.481], [4.106, 7.349, 20.889], [6.501, 2.098, 22.899], [4.55, 0.198, 18.78], [0.011, 5.273, 18.115], [0.611, 2.226, 16.032], [9.441, 0.559, 18.757], [5.491, 2.11, 19.102], [8.196, 6.837, 17.056], [2.862, 5.596, 19.257], [5.207, 3.218, 16.836], [0.103, 7.351, 22.47], [5.549, 8.847, 18.831], [1.575, 7.352, 21.078], [4.059, 9.099, 22.845], [7.942, 9.1, 21.365], [4.529, 7.156, 18.909], [0.709, 7.675, 17.801], [6.826, 7.351, 21.078], [1.25, 9.098, 22.895], [9.414, 7.233, 18.658], [9.308, 9.102, 22.84], [4.057, 5.604, 22.85], [7.895, 4.132, 17.074], [3.736, 8.962, 15.715], [0.346, 4.542, 14.121], [8.615, 9.114, 18.996], [9.19, 5.372, 13.215], [2.716, 1.625, 14.485], [3.832, 7.021, 15.509], [3.862, 3.314, 11.536], [8.632, 0.986, 16.965], [4.481, 2.712, 14.949], [5.999, 0.327, 17.342], [3.51, 5.471, 9.371], [3.49, 10.406, 14.634], [7.317, 5.646, 15.945], [6.975, 9.248, 17.633], [10.131, 1.22, 13.906], [1.464, 9.9, 15.411], [7.332, 2.954, 12.455]]}, "structure_after_r2SCAN": {"cell_angstrom": [10.5, 10.5, 28.0], "elements": "O O Si O O O O Si Si O O Si O O O Si O O Si Si Si O O Si O O O Si O O Si Si O O O O O Si Si O O O Si Si O O Si O O Si O O O O O O O O O Si O Si Si O O O O Si Si O O Si Hf O O O Hf Hf O O O Hf O Hf O Hf Hf O O Hf Hf O O O O Hf O O O O Hf Hf O Hf Hf O O O O O O O O O Hf Hf Hf Hf O O O O O Hf O O Hf O O O O Hf O O O Hf Hf O O O Hf O O O O O O Li O Li Li O Li O Li Mo Mo Li O O O", "tags": "10001011101011000110110111110011001110110101000100010101111001010000100011221212111121222222212221121212211211221112122212211111111212221122122111111111111111111", "positions_angstrom": [[0.384, 3.714, 9.878], [0.514, 7.755, 7.896], [7.578, 5.099, 5.934], [5.448, 2.96, 7.288], [10.44, 8.099, 10.994], [6.96, 9.418, 5.717], [10.525, 7.307, 14.139], [9.802, 4.881, 10.338], [2.843, 0.428, 9.415], [1.35, 4.02, 5.35], [8.317, 9.667, 10.167], [0.034, 3.964, 6.334], [1.503, 1.185, 9.996], [3.54, 9.594, 12.986], [3.249, 5.728, 5.58], [6.077, 6.374, 8.188], [7.47, 6.648, 5.36], [9.607, 6.065, 9.26], [0.73, 2.393, 10.775], [3.808, 7.034, 6.344], [8.219, 2.649, 11.136], [10.36, 5.68, 11.627], [5.039, 7.69, 5.515], [9.141, 8.159, 14.214], [2.146, 6.234, 15.342], [9.717, 2.017, 11.335], [8.39, 4.139, 10.506], [6.333, 4.161, 13.063], [6.71, 7.757, 7.621], [0.316, 5.029, 7.526], [7.953, 0.436, 9.19], [3.737, 8.912, 11.487], [4.504, 6.445, 7.718], [2.979, 3.756, 7.421], [7.445, 1.644, 10.14], [3.812, 10.227, 10.531], [1.924, 6.413, 12.668], [4.164, 3.02, 8.245], [1.157, 6.133, 14.07], [1.677, 2.817, 12.016], [4.05, 3.232, 5.097], [1.65, 6.196, 9.754], [5.555, 2.891, 5.682], [8.892, 8.551, 11.229], [9.461, 0.794, 8.528], [3.743, 1.508, 8.654], [9.966, 0.881, 6.999], [5.111, 7.99, 11.548], [0.534, 10.145, 6.686], [2.902, 4.169, 5.83], [2.411, 9.718, 8.425], [5.916, 6.255, 9.763], [6.595, 4.036, 5.17], [5.776, 6.334, 15.972], [0.008, 2.388, 6.722], [7.766, 7.379, 11.158], [6.27, 5.595, 12.258], [4.87, 3.609, 13.246], [2.446, 8.1, 11.055], [0.559, 6.25, 8.537], [9.084, 4.483, 5.768], [6.256, 6.841, 11.234], [1.488, 8.949, 7.34], [4.275, 3.828, 9.627], [8.576, 0.774, 6.188], [6.12, 1.372, 5.507], [6.996, 5.216, 7.47], [7.029, 0.372, 6.443], [1.178, 6.978, 11.262], [2.605, 8.134, 6.454], [6.599, 0.377, 8.068], [6.583, 7.89, 5.997], [1.033, 2.74, 13.958], [3.25, 0.707, 17.149], [6.604, 5.822, 22.817], [1.685, 0.574, 21.011], [4.393, 3.986, 18.573], [2.796, 9.321, 21.293], [8.171, 2.362, 19.118], [9.461, 4.073, 20.813], [7.182, 4.538, 14.456], [2.237, 9.275, 17.16], [8.841, 8.949, 12.821], [9.294, 4.132, 18.679], [4.161, 2.324, 22.781], [1.827, 2.169, 17.611], [0.209, 0.571, 22.398], [4.215, 0.575, 20.817], [9.41, 2.324, 22.772], [2.798, 2.324, 21.302], [8.046, 5.822, 21.289], [9.408, 5.827, 22.768], [6.605, 9.317, 22.818], [5.107, 0.757, 14.625], [1.352, 2.322, 22.825], [5.46, 0.568, 22.402], [4.212, 4.071, 20.818], [0.192, 2.557, 18.747], [3.069, 2.302, 19.222], [6.931, 4.07, 21.01], [1.92, 5.95, 17.397], [5.459, 7.569, 22.396], [0.666, 0.212, 17.687], [5.459, 4.07, 22.403], [8.047, 2.321, 21.295], [5.51, 5.664, 18.68], [2.664, 4.036, 17.278], [1.682, 4.072, 21.012], [9.152, 9.242, 15.387], [3.041, 9.41, 19.098], [9.459, 7.571, 20.806], [6.932, 0.57, 21.008], [8.399, 5.846, 19.27], [3.346, 7.436, 17.264], [6.808, 2.318, 17.407], [0.207, 4.072, 22.401], [10.212, 0.463, 15.572], [2.796, 5.824, 21.295], [1.351, 5.824, 22.819], [9.463, 0.576, 20.81], [8.089, 6.893, 14.415], [4.21, 7.569, 20.811], [6.604, 2.318, 22.822], [4.626, 0.427, 18.695], [0.075, 5.475, 17.991], [0.722, 2.365, 15.956], [9.528, 0.766, 18.684], [5.595, 2.338, 19.031], [8.226, 7.013, 16.988], [2.945, 5.816, 19.182], [5.288, 3.416, 16.759], [0.207, 7.571, 22.393], [5.624, 9.069, 18.756], [1.678, 7.572, 21.001], [4.162, 9.32, 22.768], [8.046, 9.321, 21.287], [4.599, 7.383, 18.826], [0.783, 7.872, 17.722], [6.93, 7.571, 21.0], [1.353, 9.319, 22.818], [9.481, 7.438, 18.557], [9.411, 9.322, 22.763], [4.16, 5.824, 22.773], [7.991, 4.308, 17.012], [3.825, 9.152, 15.681], [0.393, 4.684, 14.13], [8.697, 9.32, 18.913], [9.241, 5.468, 13.228], [2.772, 1.74, 14.362], [3.926, 7.205, 15.438], [3.883, 3.36, 11.526], [8.714, 1.17, 16.893], [4.532, 2.826, 14.918], [6.072, 0.544, 17.258], [3.528, 5.487, 9.382], [3.566, 10.549, 14.554], [7.384, 5.803, 15.874], [7.056, 9.472, 17.557], [10.181, 1.373, 13.853], [1.527, 10.046, 15.345], [7.339, 3.001, 12.444]]}, "run_times": ["melt and quench of 2 cells with the learned potential PET-MAD, 64 runs (161 atoms): 2,026 to 5,312 s each on 4 vCPUs (AMD EPYC, Intel Xeon).", "r²SCAN relaxation, 128 runs (161 atoms): 101 to 1,311 s each on 16 vCPUs (AMD EPYC, Intel Xeon).", "HSE06 single point, 4 runs (161 atoms): 416 to 1,036 s each on 16 vCPUs (AMD EPYC, Intel Xeon)."]}